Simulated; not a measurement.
{"material": "amorphous SiO₂/largely crystalline HfO₂ with an oxide layer of 75% B and 25% Ce", "family": "dipole layers between amorphous silica and largely crystalline hafnia", "design": {"dopant": "B", "codopant": "Ce", "share": 25}, "added_cations_1e14_per_cm2": {"B": 5.44, "Ce": 1.81}, "method": "Learned potentials made this structure. NEP89 quenched the two films, and PET-MAD relaxed them, and then, with every mass set to 25 u, melted the middle of the stack at 5000 K, held it at 3200 K for 4.5 ps, cooled it to 1400 K in 9 ps and then to 100 K, and relaxed it. r²SCAN at 500 eV (PAW, Γ point, dipole correction) then relaxed it for up to 12 steps, towards 0.12 eV/Å. Atoms tagged 0 stayed where the potentials put them, and those tagged 2 moved as one body. The undoped stacks' and crystalline oxides' values were calculated beforehand in the DFT code, with the same PAW files. A threshold shift is the vacuum step of a blank, which is the same stack with a layer of HfO₂, less this stack's.", "check_against_measurements": "This method missed its check: for six elements, differences between mean shifts were 0.32 V off, where 0.25 was allowed and predicting no change gives 0.44. That supports a large change's direction, and not its size. The other quantities are unchecked. No measured shift was compared for B. No measured shift was compared for Ce.", "limits": "There is no silicon channel, gate metal or fixed charge, and the layer was put at the interface by hand. The potentials have no explicit long-range electrostatics. PET-MAD's energies favour large dipoles more than r²SCAN's do, so it probably exaggerates differences between layers. The slab's free faces can set its gap. The melt's height is fixed by an assumed volume for each oxide, which the added thickness mostly repeats.", "note": "This is one small glass. Its step scatters from glass to glass by 0.6 to 1.2 V, depending on the layer, so only the mean of many is a prediction. A state's shares are as the DFT code divides it among the atoms, and another division would give other shares.", "zero_of_the_shifts": "The blank only adds HfO₂ to HfO₂, which should shift nothing, yet its vacuum step lies 0.26 ± 0.05 V from that of the stack with no layer, for an unknown cause. So the zero of these shifts is unsure by about that much, and those from the blank were mostly more negative than the measured ones.", "threshold_shift_of_all_cells_V": {"mean": -0.508, "standard_error": 0.073, "cells": 122, "mean_from_the_stack_with_no_layer": -0.241}, "r2SCAN": {"vacuum_step_hafnia_less_silica_eV": -0.969, "slab_gap_eV": 0.651, "highest_filled_state_shares": {"O": 0.95, "Si": 0.0, "Hf": 0.04, "Ce": 0.0, "B": 0.0}, "lowest_empty_state_shares": {"O": 0.04, "Si": 0.0, "Hf": 0.0, "Ce": 0.95, "B": 0.0}, "threshold_shift_V": -0.575, "largest_force_left_eV_per_angstrom": 0.079, "dopants": {"B": {"effective_coordination_number": 3.45, "oxygen_bond_angstrom": 1.421, "share_of_its_oxygens_on_Si": 0.32, "share_of_its_oxygens_on_Hf": 0.58}, "Ce": {"effective_coordination_number": 5.31, "oxygen_bond_angstrom": 2.307, "share_of_its_oxygens_on_Si": 0.43, "share_of_its_oxygens_on_Hf": 0.57}}, "Si_O_Si_bridges": 41, "oxygens_on_one_Si": 14, "O_O_bonds": 0}, "structure_from_the_learned_potentials": {"cell_angstrom": [10.5, 10.5, 29.0], "elements": "O Si Si Si O O O Si O O O O O O O Si O O Si Si O O Si O O Si O O Si O Si O Si O Si O O O Si O O O O O Si Si O O O Si O O O O Si O O Si O O O O O Si O Si O Si Si Si O O O O O Hf O Hf O O Hf Hf Hf Hf Hf O O O Hf O O O O Hf O Hf O O O O O O O O O O O O O Hf O Hf Hf O Hf Hf O O O O Hf Hf O O O Hf O O Hf O Hf Hf Hf O O O Hf O O O O Hf O O O O O Ce O O O B B O Ce O O O O O B B O B B", "tags": "111010100110101011000100100011101000011111101111011010101000010100111010111121111111212121222221221212221222122122211111211122211122221122122121111111111111111111111", "positions_angstrom": [[0.069, 7.407, 13.632], [6.256, 9.942, 10.298], [0.044, 8.565, 12.468], [6.634, 8.382, 7.57], [4.005, 9.89, 12.914], [3.826, 2.789, 8.885], [7.488, 0.196, 11.052], [9.465, 2.589, 8.338], [0.504, 2.255, 7.874], [6.836, 5.235, 11.493], [0.25, 8.115, 10.922], [0.215, 10.23, 7.832], [5.699, 8.809, 11.293], [9.564, 5.928, 6.151], [5.183, 0.608, 9.908], [0.152, 10.073, 6.196], [9.043, 0.72, 15.99], [5.467, 3.124, 10.81], [8.408, 1.641, 5.901], [4.251, 2.934, 7.346], [5.741, 6.997, 7.572], [10.489, 4.964, 13.338], [5.97, 5.375, 7.493], [7.142, 5.053, 6.429], [3.442, 7.6, 11.737], [5.689, 0.572, 6.163], [8.088, 7.968, 7.027], [10.138, 7.206, 8.461], [10.458, 1.947, 10.878], [2.205, 5.299, 11.878], [5.774, 4.67, 10.421], [8.391, 1.663, 7.536], [4.407, 2.017, 10.256], [6.766, 9.087, 9.012], [2.854, 0.858, 6.209], [1.548, 0.157, 5.537], [4.211, 0.313, 5.493], [1.012, 0.966, 10.07], [0.428, 6.906, 9.855], [2.817, 4.665, 17.438], [4.401, 5.546, 10.389], [9.045, 9.182, 12.551], [0.7, 3.23, 11.458], [4.683, 4.481, 7.046], [7.361, 5.04, 13.013], [4.621, 8.466, 12.448], [5.254, 7.735, 13.715], [9.262, 2.379, 9.899], [3.076, 2.492, 6.284], [7.578, 0.463, 15.269], [2.047, 6.681, 9.664], [6.43, 4.784, 8.929], [8.409, 6.21, 13.404], [9.149, 4.119, 7.942], [6.032, 4.746, 15.557], [2.651, 0.53, 7.819], [1.164, 9.673, 12.852], [9.586, 7.378, 6.928], [9.504, 0.503, 5.503], [8.792, 3.213, 5.502], [6.974, 1.133, 5.313], [3.304, 1.684, 11.403], [6.045, 9.573, 6.658], [0.665, 4.797, 11.861], [5.433, 1.809, 7.2], [8.686, 4.574, 6.448], [9.76, 1.147, 12.07], [8.487, 0.159, 12.306], [3.061, 6.28, 10.901], [1.196, 0.878, 8.453], [7.915, 0.755, 13.692], [10.424, 8.464, 6.03], [1.962, 8.953, 17.74], [1.008, 2.089, 13.885], [1.341, 2.493, 20.013], [8.981, 5.198, 17.145], [10.13, 1.26, 21.872], [2.96, 3.784, 19.529], [4.815, 7.658, 20.041], [8.292, 2.483, 20.029], [5.6, 0.719, 18.825], [10.464, 6.253, 19.711], [9.046, 9.512, 19.27], [5.504, 6.599, 18.435], [6.63, 5.039, 23.261], [1.621, 5.15, 19.736], [4.882, 8.991, 23.625], [4.98, 2.278, 20.008], [4.882, 7.623, 22.155], [9.796, 6.054, 15.399], [3.126, 3.788, 21.675], [6.63, 6.506, 21.866], [10.134, 3.788, 21.678], [10.13, 5.037, 23.264], [3.128, 1.259, 21.87], [10.054, 2.705, 19.083], [4.877, 3.741, 23.625], [1.383, 8.987, 23.627], [5.477, 6.15, 16.247], [10.129, 6.507, 21.87], [1.978, 3.398, 15.596], [1.382, 3.74, 23.637], [1.379, 0.93, 23.687], [8.38, 0.934, 23.686], [6.771, 1.813, 15.608], [8.376, 6.185, 23.684], [6.637, 3.786, 21.678], [4.881, 0.932, 23.679], [4.823, 4.76, 19.4], [4.881, 2.372, 22.154], [6.638, 9.036, 21.672], [2.531, 0.603, 12.909], [1.379, 7.622, 22.152], [1.379, 6.184, 23.685], [8.381, 7.624, 22.153], [3.059, 8.484, 19.408], [9.974, 0.797, 18.346], [10.331, 6.69, 17.774], [9.406, 4.663, 19.145], [1.294, 7.808, 20.082], [10.13, 10.284, 23.258], [2.862, 0.189, 16.903], [3.674, 9.294, 15.784], [6.541, 2.437, 17.95], [3.132, 6.508, 21.87], [6.632, 10.287, 23.257], [10.132, 9.036, 21.671], [3.766, 10.324, 18.864], [6.599, 3.729, 19.497], [7.314, 10.26, 19.126], [1.379, 2.375, 22.161], [8.382, 2.376, 22.159], [3.129, 10.284, 23.257], [8.385, 3.742, 23.636], [9.58, 9.254, 17.331], [7.624, 4.49, 15.856], [3.129, 5.036, 23.262], [6.634, 1.258, 21.867], [2.65, 2.422, 17.71], [4.882, 6.184, 23.688], [8.384, 8.99, 23.628], [5.35, 8.306, 15.645], [3.129, 9.036, 21.67], [3.427, 6.79, 18.115], [8.781, 7.644, 19.93], [8.159, 3.602, 13.202], [5.776, 8.347, 17.626], [9.429, 2.945, 14.656], [6.016, 4.939, 13.946], [7.16, 5.387, 18.386], [6.858, 9.568, 15.441], [10.029, 0.17, 16.967], [2.515, 3.448, 16.838], [4.912, 1.126, 16.965], [0.668, 7.998, 16.164], [2.214, 6.542, 16.07], [5.195, 3.494, 16.185], [9.883, 3.396, 17.034], [2.923, 1.283, 14.88], [10.381, 5.581, 10.653], [1.958, 2.264, 14.827], [9.752, 6.165, 13.93], [0.836, 0.191, 16.358], [5.824, 2.248, 16.59], [2.796, 6.041, 17.154]]}, "structure_after_r2SCAN": {"cell_angstrom": [10.5, 10.5, 29.0], "elements": "O Si Si Si O O O Si O O O O O O O Si O O Si Si O O Si O O Si O O Si O Si O Si O Si O O O Si O O O O O Si Si O O O Si O O O O Si O O Si O O O O O Si O Si O Si Si Si O O O O O Hf O Hf O O Hf Hf Hf Hf Hf O O O Hf O O O O Hf O Hf O O O O O O O O O O O O O Hf O Hf Hf O Hf Hf O O O O Hf Hf O O O Hf O O Hf O Hf Hf Hf O O O Hf O O O O Hf O O O O O Ce O O O B B O Ce O O O O O B B O B B", "tags": "111010100110101011000100100011101000011111101111011010101000010100111010111121111111212121222221221212221222122122211111211122211122221122122121111111111111111111111", "positions_angstrom": [[0.154, 7.376, 13.52], [6.307, 9.977, 10.28], [0.103, 8.574, 12.412], [6.634, 8.382, 7.57], [4.038, 9.89, 12.904], [3.826, 2.789, 8.885], [7.59, 0.212, 10.969], [9.465, 2.589, 8.338], [0.504, 2.255, 7.874], [6.882, 5.295, 11.425], [0.29, 8.158, 10.86], [0.215, 10.23, 7.832], [5.772, 8.872, 11.309], [9.564, 5.928, 6.151], [5.243, 0.649, 9.901], [0.152, 10.073, 6.196], [9.207, 0.689, 15.829], [5.484, 3.157, 10.818], [8.408, 1.641, 5.901], [4.251, 2.934, 7.346], [5.741, 6.997, 7.572], [10.538, 4.933, 13.308], [5.97, 5.375, 7.493], [7.142, 5.053, 6.429], [3.482, 7.654, 11.666], [5.689, 0.572, 6.163], [8.088, 7.968, 7.027], [10.138, 7.206, 8.461], [10.515, 1.977, 10.851], [2.25, 5.349, 11.872], [5.787, 4.697, 10.411], [8.391, 1.663, 7.536], [4.444, 2.041, 10.246], [6.766, 9.087, 9.012], [2.854, 0.858, 6.209], [1.548, 0.157, 5.537], [4.211, 0.313, 5.493], [1.048, 0.966, 10.066], [0.457, 6.917, 9.829], [3.062, 4.693, 17.298], [4.42, 5.57, 10.365], [9.112, 9.199, 12.532], [0.783, 3.25, 11.412], [4.683, 4.481, 7.046], [7.428, 5.058, 12.921], [4.666, 8.479, 12.415], [5.306, 7.696, 13.646], [9.292, 2.399, 9.906], [3.076, 2.492, 6.284], [7.717, 0.435, 15.16], [2.071, 6.688, 9.63], [6.43, 4.784, 8.929], [8.483, 6.212, 13.33], [9.149, 4.119, 7.942], [6.167, 4.723, 15.46], [2.651, 0.53, 7.819], [1.219, 9.662, 12.835], [9.586, 7.378, 6.928], [9.504, 0.503, 5.503], [8.792, 3.213, 5.502], [6.974, 1.133, 5.313], [3.337, 1.696, 11.376], [6.045, 9.573, 6.658], [0.728, 4.812, 11.832], [5.433, 1.809, 7.2], [8.686, 4.574, 6.448], [9.851, 1.161, 12.051], [8.57, 0.172, 12.23], [3.089, 6.317, 10.867], [1.196, 0.878, 8.453], [7.979, 0.805, 13.588], [10.424, 8.464, 6.03], [2.101, 8.952, 17.612], [1.055, 2.118, 13.867], [1.506, 2.503, 19.851], [9.132, 5.2, 17.024], [10.294, 1.261, 21.719], [3.144, 3.786, 19.382], [4.98, 7.669, 19.899], [8.473, 2.501, 19.874], [5.778, 0.69, 18.7], [10.652, 6.242, 19.576], [9.232, 9.488, 19.136], [5.709, 6.6, 18.336], [6.794, 5.04, 23.108], [1.826, 5.17, 19.573], [5.046, 8.992, 23.472], [5.14, 2.264, 19.86], [5.046, 7.624, 22.002], [9.877, 6.102, 15.312], [3.29, 3.79, 21.522], [6.794, 6.508, 21.713], [10.298, 3.789, 21.525], [10.294, 5.039, 23.111], [3.292, 1.26, 21.717], [10.225, 2.674, 18.922], [5.041, 3.743, 23.473], [1.547, 8.989, 23.474], [5.645, 6.123, 16.161], [10.293, 6.508, 21.718], [2.183, 3.469, 15.455], [1.546, 3.742, 23.485], [1.543, 0.932, 23.534], [8.544, 0.935, 23.533], [6.948, 1.8, 15.523], [8.54, 6.187, 23.532], [6.801, 3.788, 21.525], [5.045, 0.933, 23.526], [5.005, 4.769, 19.274], [5.045, 2.374, 22.001], [6.802, 9.037, 21.519], [2.578, 0.597, 12.862], [1.543, 7.624, 21.999], [1.543, 6.185, 23.532], [8.545, 7.626, 22.0], [3.224, 8.479, 19.266], [10.157, 0.784, 18.169], [10.48, 6.706, 17.645], [9.664, 4.632, 18.951], [1.45, 7.809, 19.926], [10.294, 10.286, 23.105], [3.024, 0.197, 16.788], [3.875, 9.307, 15.714], [6.71, 2.411, 17.831], [3.296, 6.509, 21.717], [6.796, 10.289, 23.104], [10.296, 9.038, 21.518], [3.939, 10.311, 18.728], [6.75, 3.702, 19.37], [7.521, 10.27, 19.0], [1.543, 2.376, 22.008], [8.546, 2.378, 22.006], [3.293, 10.285, 23.104], [8.549, 3.743, 23.483], [9.726, 9.237, 17.179], [7.775, 4.466, 15.71], [3.293, 5.038, 23.109], [6.798, 1.26, 21.714], [2.825, 2.445, 17.551], [5.046, 6.186, 23.535], [8.548, 8.992, 23.475], [5.516, 8.283, 15.557], [3.293, 9.037, 21.517], [3.645, 6.838, 17.937], [8.938, 7.629, 19.779], [8.223, 3.611, 13.08], [6.033, 8.332, 17.51], [9.458, 2.902, 14.548], [6.094, 4.914, 13.855], [7.359, 5.356, 18.27], [7.036, 9.525, 15.29], [10.195, 0.134, 16.816], [2.734, 3.487, 16.689], [5.082, 1.101, 16.845], [0.812, 7.993, 16.033], [2.383, 6.549, 15.932], [5.351, 3.464, 16.084], [9.987, 3.368, 16.813], [3.016, 1.306, 14.789], [10.418, 5.607, 10.656], [2.067, 2.31, 14.744], [9.825, 6.164, 13.856], [0.993, 0.147, 16.199], [5.984, 2.226, 16.496], [3.012, 6.063, 16.999]]}, "run_times": ["melt and quench of 2 cells with the learned potential PET-MAD, 64 runs (165 atoms): 2,127 to 4,550 s each on 4 vCPUs (AMD EPYC, Intel Xeon).", "r²SCAN relaxation, 126 runs (165 atoms): 375 to 9,217 s each on 16 vCPUs (AMD EPYC, Intel Xeon).", "HSE06 single point, 3 runs (165 atoms): 893 to 955 s each on 16 vCPUs (Intel Xeon).", "r²SCAN relaxation, with no result as it passed its time limit: 21,604 s on 16 vCPUs (Intel Xeon)."]}